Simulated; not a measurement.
{"formula": "Ca2Pd4CuGa3", "space_group": "P-4m2", "property": "orbital make-up of the electronic states", "method": {"name": "r²SCAN, with Löwdin's projections of the states", "program": "our DFT code", "known_error": "In our tests on 61 crystals, our DFT code and VASP agreed within 0.05 eV on a centre and 1 point on a share nine times in ten, but another choice of orbitals often changes a share by 10 to 60% of itself, and typically moves a centre by 0.1 eV, or by 0.3 for an early metal's d and 0.7 for a metal's p."}, "notes": ["Our DFT code projects the states on free atoms' orbitals, made orthogonal by Löwdin's method, and our own script averages over energy, so counts and shares are approximate.", "A shell's centre is the mean energy of the middle 80% of its filled states, over all its element's atoms, and its marks are the means around their 10% and 90% points. Its count includes its share of the bonds, so a formally empty shell has one too.", "Energies are from the Fermi level, and states are counted down to −12 eV, or −17 for Ga 4s and Ga 4p. A shell may have gaps between its marks, so its centre is a mean and needn't be a level. Weight in a distant band can pull a mark far out, and the centre too.", "Densities of states are of both spins, and are converged to about 5%, except beside narrow peaks and in dips. Those at the Fermi level are averaged over about 0.1 eV, so beside a steep edge they take in its tail.", "The rest of the states lies in shells that aren't named, such as most elements' outer s, or in no orbital, as between the atoms. Most metals' empty p shells aren't projected on, so their neighbours' counts and shares take in part of that weight.", "The empty d shell of Ca is projected on for the shares, and not for the counts.", "The d shell of Ca is wide enough to take in part of the neighbours' states, so its weight at the Fermi level can be too high."], "structure": {"cell": {"a": 4.09, "c": 10.916}, "sites": [["Ca", "2g", 0, 0.5, 0.2602], ["Pd", "1a", 0, 0, 0], ["Pd", "1b", 0.5, 0.5, 0], ["Pd", "2g", 0, 0.5, 0.6398], ["Cu", "1c", 0.5, 0.5, 0.5], ["Ga", "1d", 0, 0, 0.5], ["Ga", "2g", 0, 0.5, 0.8664]], "relaxed_in": "r²SCAN", "starting_structure": "a calculated one from the Alexandria database"}, "values": {"filled_shells": {"Pd 4d": {"electrons_per_atom": 9.4, "centre_eV": -3.48, "lower_mark_eV": -4.8, "upper_mark_eV": -2.1}, "Cu 3d": {"electrons_per_atom": 9.8, "centre_eV": -2.59, "lower_mark_eV": -3.9, "upper_mark_eV": -1.7}, "Ga 4s": {"electrons_per_atom": 1.4, "centre_eV": -6.56, "lower_mark_eV": -8.2, "upper_mark_eV": -1.5}, "Ga 4p": {"electrons_per_atom": 2.4, "centre_eV": -2.93, "lower_mark_eV": -5.1, "upper_mark_eV": -0.4}}, "states_at_the_fermi_level_per_eV_per_atom": 0.36, "mean_states_per_eV_per_atom_in_ranges_from_the_fermi_level": {"−1.5 to 0 eV": 0.38, "−0.3 to 0 eV": 0.41, "0 to 0.3 eV": 0.39, "0 to 1.5 eV": 0.46}, "shares_at_the_fermi_level_percent": {"Ga 4p": 41, "Pd 4d": 18, "Ca 3d": 17, "Ga 4s": 6, "Cu 3d": 3, "the rest": 14}, "states_at_the_fermi_level_per_eV_per_atom_of_its_element": {"Ca 3d": 0.31, "Pd 4d": 0.16, "Cu 3d": 0.12, "Ga 4s": 0.072, "Ga 4p": 0.5}}, "ground_state": {"method": "r²SCAN", "program": "our DFT code", "energy_above_hull_meV_per_atom": 44, "magnetic_order": "none"}, "notes_on_the_results": {"notes": ["Within 1.5 eV of the Fermi level the density of states, per eV and atom and averaged over about 0.1 eV, is highest (0.54) at −1.35 eV. Within 1.5 eV of the Fermi level it is lowest (0.24) at −0.80 eV."]}, "run_times": {"this_property": ["Our DFT code, r²SCAN single point with density of states, 2 runs (10 atoms, 324 k-points, 1,536-point k-mesh for the density of states): 32 to 34 s each on 16 vCPUs (AMD EPYC).", "Of these, the runs added for the analysis of the shells (methods run: r²SCAN) used 8.5 vCPU-minutes.", "Of these, the runs added for the analysis of the Fermi level (methods run: r²SCAN) used 9.1 vCPU-minutes.", "A calculation may also rest on runs that weren't added for it."]}}